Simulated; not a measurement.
{"formula": "Y6MgS8", "space_group": "Fm-3m", "property": "orbital make-up of the electronic states", "method": {"name": "r²SCAN, with Löwdin's projections of the states", "program": "our DFT code", "known_error": "In our tests on 61 crystals, our DFT code and VASP agreed within 0.05 eV on a centre and 1 point on a share nine times in ten, but another choice of orbitals often changes a share by 10 to 60% of itself, and typically moves a centre by 0.1 eV, or by 0.3 for an early metal's d and 0.7 for a metal's p."}, "notes": ["Our DFT code projects the states on free atoms' orbitals, made orthogonal by Löwdin's method, and our own script averages over energy, so counts and shares are approximate.", "A shell's centre is the mean energy of the middle 80% of its filled states, over all its element's atoms, and its marks are the means around their 10% and 90% points. Its count includes its share of the bonds, so a formally empty shell has one too.", "Energies are from the Fermi level, and states are counted down to −17 eV. A shell may have gaps between its marks, so its centre is a mean and needn't be a level. Weight in a distant band can pull a mark far out, and the centre too.", "Densities of states are of both spins, and are converged to about 5%, except beside narrow peaks and in dips. Those at the Fermi level are averaged over about 0.1 eV, so beside a steep edge they take in its tail.", "The rest of the states lies in shells that aren't named, such as most elements' outer s, or in no orbital, as between the atoms. Most metals' empty p shells aren't projected on, so their neighbours' counts and shares take in part of that weight.", "The d shell of Y is wide enough to take in part of the neighbours' states, so its weight in the filled states and at the Fermi level can be too high."], "structure": {"cell": {"a": 10.99}, "sites": [["Y", "24d", 0, 0.25, 0.25], ["Mg", "4a", 0, 0, 0], ["S", "8c", 0.25, 0.25, 0.25], ["S", "24e", 0.2405, 0, 0]], "relaxed_in": "r²SCAN", "starting_structure": "a calculated one from the Alexandria database"}, "values": {"filled_shells": {"Y 4d": {"electrons_per_atom": 2.1, "centre_eV": null, "lower_mark_eV": null, "upper_mark_eV": -0.5}, "S 3p": {"electrons_per_atom": 4.8, "centre_eV": -4.95, "lower_mark_eV": -6.3, "upper_mark_eV": -3.6}}, "states_at_the_fermi_level_per_eV_per_atom": 0.27, "mean_states_per_eV_per_atom_in_ranges_from_the_fermi_level": {"−1.5 to 0 eV": 0.18, "−0.3 to 0 eV": 0.22, "0 to 0.3 eV": 0.21, "0 to 1.5 eV": 0.42}, "shares_at_the_fermi_level_percent": {"Y 4d": 82, "S 3p": 10, "the rest": 8}, "states_at_the_fermi_level_per_eV_per_atom_of_its_element": {"Y 4d": 0.55, "S 3p": 0.051}}, "ground_state": {"method": "r²SCAN", "program": "our DFT code", "energy_above_hull_meV_per_atom": 0, "magnetic_order": "none"}, "notes_on_the_results": {"notes": ["Part of Y 4d lies far down, among the s bands, which pull its lower mark down to −12.3 eV, and can pull its centre too, which comes out at −4.64 eV, so neither is given as a value.", "Within 1.5 eV of the Fermi level the density of states, per eV and atom and averaged over about 0.1 eV, is highest (0.84) at the upper end of that range. Within 1.5 eV of the Fermi level it is lowest (0.040) at the lower end of that range."]}, "run_times": {"this_property": ["Our DFT code, r²SCAN single point with density of states (15 atoms, 6×6×6 k-mesh, 11×11×11 k-mesh for the density of states): 14 s on 16 vCPUs (AMD EPYC)."]}}